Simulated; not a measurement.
{"formula": "In5S5Br", "space_group": "Pmn2_1", "property": "lattice thermal conductivity", "of": {"temperature_K": 600}, "method": {"name": "the phonons' Boltzmann equation with three-phonon, four-phonon and isotope scattering, and wave-like tunnelling between branches, on forces from r²SCAN", "program": "The DFT code, phono3py 4.13 and FourPhonon 1.3, with our own scripts for the force constants", "known_error": "In our tests near 300 K, some in PBEsol, crystals that were too anharmonic for this method or had imaginary modes came out at 0.3 to 4 times the measured value."}, "notes": ["An element's sites are numbered in the order in which the structure lists them.", "Wavevectors q are in the reciprocal axes of the conventional cell.", "The remaining notes are on the crystal's structure and ground state.", "The gap in r²SCAN is typically 20 to 30% too narrow, by our tests."], "caution": "Some of these results are doubtful; see the notes after them.", "structure": {"cell": {"a": 3.954, "b": 9.14, "c": 15.134}, "sites": [["In", "2a", 0, 0.0232, 0], ["In", "2a", 0, 0.3165, 0.0474], ["In", "2a", 0, 0.3822, 0.646], ["In", "2a", 0, 0.6324, 0.8492], ["In", "2a", 0, 0.8969, 0.271], ["S", "2a", 0, 0.0638, 0.4078], ["S", "2a", 0, 0.27, 0.807], ["S", "2a", 0, 0.4434, 0.1973], ["S", "2a", 0, 0.5267, 0.4968], ["S", "2a", 0, 0.8037, 0.1067], ["Br", "2a", 0, 0.8998, 0.7054]], "relaxed_in": "r²SCAN", "starting_structure": "a measured one from the Crystallography Open Database"}, "values": {"conductivity_W_per_m_K": null}, "ground_state": {"method": "r²SCAN", "program": "dft", "energy_above_hull_meV_per_atom": 6, "magnetic_order": "none"}, "notes_on_the_results": {"notes": ["The conductivity isn't settled, since at 600 K the calculated widths of its phonons are on average 12.0% of their frequencies, and we trust this perturbation theory only up to 8%. Without four-phonon scattering, whose calculated rates are unsure once they are so high, the mean width would be 7.5%. The fitted force constants give no imaginary phonon.", "The solution itself came to 0.40 W/(m K), as a mean over directions. That and the figures below may be far off, and count as no values. In our tests, crystals that were too anharmonic mostly came out at 0.4 to 0.9 times their measured conductivities, but CuI at 4 times. The force constants were fitted to the forces in 70 randomly displaced supercells, with Born charges found by perturbation theory with r²SCAN.", "By direction, the solution came to 0.57 W/(m K) along a, 0.33 along b and 0.29 along c.", "The heat capacity is 1.64 MJ/(m³ K). In displacements as large as classical thermal motion's, the cubic forces are 28% of the harmonic ones. The strongest bonds set that figure, which says little of a loosely held atom. Over all the modes, most of which carry little heat, the phonons' widths are on average 12.0% of their frequencies, and would be 7.5% without four-phonon scattering. Four-phonon collisions make 33% of the scattering of those that carry the heat.", "Half of the heat is carried by phonons below 52 cm⁻¹, and nine tenths below 201, in a spectrum that reaches 331. Half is carried by free paths of over 0.92 nm, in modes that hold 4.1% of the heat capacity. Half is carried by phonons that are faster than 1.1 km/s, and half by those that live longer than 0.91 ps. These medians follow whichever modes still carry the heat, so more scattering can raise them.", "By frequency, in steps of 25 cm⁻¹ from zero, the shares of the heat are 30, 18, 14, 13, 8, 5, 1, 1, 3 and 3%, with 4% above 250. By branch, counted from the lowest at each wavevector, the first 6 carry 20, 8, 3, 6, 2 and 3%, and the other 60 together 58%.", "These are the 8 modes with the largest shares of the heat on this mesh of 273 wavevectors, each with its number of equivalent wavevectors, its frequency, speed and lifetime, and their joint share: branch 1 at q = (1/13, 1/7, 0), ×4, 17 cm⁻¹, 1.9 km/s, 9.5 ps, 3.8%; branch 1 at q = (0, 1/7, 1/3), ×4, 14 cm⁻¹, 1.4 km/s, 13 ps, 3.2%; branch 1 at q = (0, 0, 1/3), ×2, 13 cm⁻¹, 1.6 km/s, 13 ps, 2.9%; branch 1 at q = (1/13, 1/7, 1/3), ×8, 17 cm⁻¹, 1.5 km/s, 6.5 ps, 2.9%; branch 4 at q = (0, 1/7, 0), ×2, 19 cm⁻¹, 3.5 km/s, 4.3 ps, 2.5%; branch 2 at q = (1/13, 1/7, 0), ×4, 17 cm⁻¹, 1.9 km/s, 5.4 ps, 2.1%; branch 1 at q = (1/13, 0, 0), ×2, 13 cm⁻¹, 1.9 km/s, 8.4 ps, 2.1%; branch 1 at q = (1/13, 0, 1/3), ×4, 15 cm⁻¹, 1.3 km/s, 8.3 ps, 1.8%. The modes nearest Γ also stand for the longer waves that the mesh misses, so their shares, and those of the lowest frequencies, depend on the mesh. The four-phonon rates are sampled at random, so the lifetime and share of a mode that is scattered mostly that way can be far off.", "It would be 31% higher without four-phonon scattering, the same with one isotope of each element, and 1% lower by relaxation times, which treat every collision as resisting the flow. Tunnelling between modes gives 59% of it, or 0.24 W/(m K), which is left out of the shares of the heat above. Our own correction for the longest sound waves, which phono3py's mesh samples poorly, gives 4% of the conductivity. In grains of 100 nm, whose walls scatter every phonon, it is 0.39 W/(m K), or 98% as much. That includes 0.24 W/(m K) of tunnelling, which was calculated again with the walls' scattering added to the modes' widths. Of the heat in those grains, tunnelling aside, half is carried below 56 cm⁻¹ and nine tenths below 205, and the lowest three branches carry 29%. With tunnelling, the conductivity within such a grain is 0.56 W/(m K) along a, 0.33 along b and 0.28 along c. Tunnelling isn't calculated again for the mean values without four-phonon scattering and with one isotope of each element, but is held at 0.24 W/(m K).", "By the fitted force constants, the lowest optical mode at Γ is 19 cm⁻¹, moving the atoms mostly along a, with 100% of its kinetic energy on In (99% on In4); and the lowest mode of the waves that double the cell, at q = (0, 0, 1/2), is 18 cm⁻¹, moving the atoms mostly along b, with 74% of its kinetic energy on In (22% on In4 and 16% on In2) and 17% on S. Under 40 cm⁻¹ the fit can be off by tens of cm⁻¹, and can hide a weak instability. A mode can be low because its atoms are heavy, so these shares needn't show which atom is held most loosely.", "At 600 K its phonons are strongly damped. Heat then also shifts their frequencies, which is left out, and can change the value by a third or more.", "A separate calculation of its harmonic spectrum, by frozen waves, found no imaginary mode at its own wavevectors."]}, "run_times": {"this_property": ["Drawing of randomly displaced supercells: 2 s on 4 vCPUs (AMD EPYC).", "r²SCAN single point, 74 runs: from 5 s (66 atoms, 4 k-points) to 80 s (110 atoms, 4 k-points) on 16 vCPUs, summing to 24 min.", "r²SCAN DFPT permittivity and Born charges with their ground state (22 atoms, 42 k-points, further k-points of its own for the field's response): 1.9 min on 16 vCPUs (Intel Xeon).", "phono3py and FourPhonon, phonon Boltzmann transport with three-phonon scattering and randomly sampled four-phonon processes, after a fit of force constants to given forces (22 atoms, 273 three-phonon q-points): 5.7 min on 16 vCPUs (AMD EPYC).", "Together these used 8.5 vCPU-hours."]}}